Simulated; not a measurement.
{"formula": "Ba3MgNb2O9", "space_group": "P-3m1", "property": "the electronic and static permittivities, Born charges and optical vibrations at Γ", "method": {"name": "the dielectric response, starting from the crystal as relaxed in BLYP", "program": "our DFT code", "run_in": "BLYP", "as_run": ["Our DFT code calculated the response to a field and the vibrations at Γ by perturbation theory in BLYP, for the relaxed crystal."], "by_quantity": ["birefringence: BLYP, of the electrons alone, at long wavelengths; in size", "refractive index: BLYP, of the electrons alone, at long wavelengths"], "in_general": "Perturbation theory gives the electronic permittivity and, except in most magnets, the Born charges. Where it can't take the ground state's functional, another stands in. Harmonic vibrations give the ions' part. Against measurements, r²SCAN's electronic permittivity was typically 5% off (HSE06's 2%), at worst 31% high or 66% low, and the top frequency 3%. Across 120 crystals, r²SCAN's static permittivity was typically 4% off below 20, and 21% above. Our DFT code gives the electrons' response and force constants. A repeat uses VASP. Our own scripts take slopes where runs give only forces or Berry phases, impose symmetry and sum rules, find the modes, and apply Gonze and Lee's formulas."}, "notes": ["Our DFT code calculated the response to a field and the vibrations at Γ by perturbation theory in BLYP, for the relaxed crystal."], "values": {"electronic_permittivity": 4.7, "static_permittivity": 74.6, "refractive_index": 2.169, "birefringence": 0.041, "lowest_optical_vibration_at_Γ_in_cm⁻¹": 88, "highest_vibration_at_Γ_without_the_longitudinal_shift_in_cm⁻¹": 732, "highest_vibration_at_Γ_with_the_longitudinal_shift_in_cm⁻¹": 733}, "structure": {"cell": {"a": 5.889, "c": 7.227}, "sites": [["Ba", "1a", 0, 0, 0], ["Ba", "2d", "1/3", "2/3", 0.3318], ["Mg", "1b", 0, 0, 0.5], ["Nb", "2d", "1/3", "2/3", 0.8211], ["O", "3e", 0.5, 0, 0], ["O", "6i", 0.1725, 0.8275, 0.6752]], "relaxed_in": "BLYP", "starting_structure": "a measured one from the Crystallography Open Database"}, "notes_on_the_results": {"notes": ["Electronic permittivity ε∞, with the ions held: 4.76 in the plane of a and b and 4.58 along c, with a mean of 4.70. Well below the gap and above the vibrations, the mean gives a refractive index of 2.169, and the birefringence is 0.041, with the lower index for a field along c.", "Born charges in e, as means over directions: Ba1 +2.70 (principal values +1.95, +3.08 and +3.08), Ba2 +2.78 (principal values +2.61, +2.61 and +3.13), Mg +2.96, Nb +6.51, O1 −2.96 (principal values −5.24, −1.86 and −1.79), O2 −2.56 (principal values −3.69, −2.00 and −1.99).", "Static permittivity, with the ions free and the cell held: 94.1 in the plane of a and b and 35.5 along c, with a mean of 74.6. Of the 69.9 that the ions add to the mean, 32.4 comes from the vibration at 104 cm⁻¹ (kinetic energy 58% O and 40% Ba), 16.5 from that at 98 cm⁻¹ (79% Ba and 19% O) and 7.43 from that at 165 cm⁻¹ (60% O and 33% Nb). The lowest vibration that adds 0.1 or more is at 88 cm⁻¹ (95% Ba), and adds 0.95. The polar vibrations' mean frequency, weighted by what each adds and taken over inverse squares, is 112 cm⁻¹.", "Optical vibrations at Γ, without the longitudinal shift, run from 88 to 732 cm⁻¹, and number 42. The lowest one's kinetic energy is 95% Ba, and the highest one's 94% O. With the field that a long polar wave brings, the highest frequency in any direction is 733 cm⁻¹."]}, "run_times": {"this_calculation": ["Our DFT code, BLYP DFPT Γ-point phonons, permittivity and Born charges with their ground state (15 atoms, 100 k-points, 100-point k-mesh for the density and further k-points of its own for the field's response): 64 s on 16 vCPUs (Intel Xeon)."]}}